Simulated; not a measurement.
{"formula": "Ca3AsN", "space_group": "Pm-3m", "property": "orbital make-up of the electronic states", "method": {"name": "r²SCAN, with Löwdin's projections of the states", "program": "our DFT code", "known_error": "In our tests on 61 crystals, our DFT code and VASP agreed within 0.05 eV on a centre and 1 point on a share nine times in ten, but another choice of orbitals often changes a share by 10 to 60% of itself, and typically moves a centre by 0.1 eV, or by 0.3 for an early metal's d and 0.7 for a metal's p."}, "notes": ["Our DFT code projects the states on free atoms' orbitals, made orthogonal by Löwdin's method, and our own script averages over energy, so counts and shares are approximate.", "A shell's centre is the mean energy of the middle 80% of its filled states, over all its element's atoms, and its marks are the means around their 10% and 90% points. Its count includes its share of the bonds, so a formally empty shell has one too.", "What a shell has below the lowest energy that is counted, as in the 2s bands of N, O and F, is left out, so its count can be short.", "Energies are from the valence-band top, and states are counted down to −12 eV, or −17 for As 4s. A shell may have gaps between its marks, so its centre is a mean and needn't be a level. Weight in a distant band can pull a mark far out, and the centre too.", "The shares of the highest filled and the lowest empty state are means over any states that are degenerate with them. Those within 0.3 eV can differ, since a flatter band nearby can outweigh that state.", "The rest of the states lies in shells that aren't named, such as most elements' outer s, or in no orbital, as between the atoms. Most metals' empty p shells aren't projected on, so their neighbours' counts and shares take in part of that weight.", "The empty d shell of Ca is projected on for the shares, and not for the counts.", "The d shell of Ca is wide enough to take in part of the neighbours' states, so its weight in the filled states can be too high.", "The remaining notes are on the crystal's structure and ground state.", "A real form can lie above another if it is made at high pressure or temperature. DFT can also misrank two forms, as r²SCAN puts rutile above anatase, and hcp Co above bcc."], "values": {"filled_shells": {"As 4s": {"electrons_per_atom": 1.8, "centre_eV": -9.83, "lower_mark_eV": -10.0, "upper_mark_eV": -9.7}, "As 4p": {"electrons_per_atom": 4.9, "centre_eV": -1.8, "lower_mark_eV": -2.8, "upper_mark_eV": -1.1}, "N 2p": {"electrons_per_atom": 5.0, "centre_eV": -1.6, "lower_mark_eV": -2.7, "upper_mark_eV": -0.9}}, "shares_within_0.3_eV_of_the_valence_band_top_percent": {"N 2p": 55, "As 4p": 34, "Ca 3d": 9, "the rest": 3}, "shares_within_0.3_eV_of_the_conduction_band_bottom_percent": {"Ca 3d": 83, "As 4p": 2, "the rest": 14}, "shares_of_the_highest_filled_state_percent": {"N 2p": 56, "As 4p": 41, "the rest": 3}, "shares_of_the_lowest_empty_state_percent": {"Ca 3d": 86, "the rest": 14}}, "structure": {"cell": {"a": 4.738}, "sites": [["Ca", "3c", 0, 0.5, 0.5], ["As", "1a", 0, 0, 0], ["N", "1b", 0.5, 0.5, 0.5]], "relaxed_in": "r²SCAN", "starting_structure": "a calculated one from the Materials Project"}, "ground_state": {"method": "r²SCAN", "program": "our DFT code", "energy_above_hull_meV_per_atom": 6, "magnetic_order": "none"}, "notes_on_the_results": {"notes": ["The remaining notes are on the crystal's structure and ground state.", "The crystal lies 6 meV per atom above another structure of this formula, a measured one (COD 1005009) in space group Pnma.", "At its size, the gap in r²SCAN is typically 20 to 40% too narrow, by our tests, and can be under half the real one."]}, "run_times": {"this_property": ["Our DFT code, r²SCAN single point with density of states, 2 runs (5 atoms, 6×6×6 k-mesh, 12×12×12 k-mesh for the density of states): 7 s each on 4 vCPUs (AMD EPYC).", "Of these, the runs added for the analysis of the shells (methods run: r²SCAN) used 28 vCPU-seconds.", "Of these, the runs added for the analysis of the band edges (methods run: r²SCAN) used 28 vCPU-seconds.", "A calculation may also rest on runs that weren't added for it."]}}